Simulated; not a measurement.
{"formula": "LuOBr", "space_group": "P4/nmm", "property": "surface energy and band edges", "of": {"face": "(0 0 1)", "termination": "Br, with Lu at 1.63 Å beneath it as cut"}, "method": {"name": "r²SCAN+rVV10 on a slab, with HSE06 for the band edges that are marked so", "program": "dft", "known_error": "In our tests on ten faces, ionisation energies were on average 0.4 eV off in HSE06 and 0.8 in r²SCAN, and up to 1.1 and 1.7 too low (MgO), and seven faces' affinities 0.3 and 0.4 eV off on average, and up to 0.9 and 1.2; the surface energy is untested."}, "notes": ["Layers, chains or molecules can stay where the learned potential left them, with forces under the limit, so the outer atoms' moves are unsure.", "The cut breaks no bond between nearest neighbours.", "The slab is bare and stoichiometric. A learned potential (PET-OMat) chose its cut and starting positions, from which r²SCAN+rVV10 relaxed it, with its middle held. A reconstruction may have been missed.", "The remaining notes are on the crystal's structure and ground state.", "A real form can lie above another if it is made at high pressure or temperature. DFT can also misrank two forms, as r²SCAN puts rutile above anatase, and hcp Co above bcc.", "The gap in r²SCAN+rVV10 is typically 20 to 30% too narrow, by our tests."], "values": {"surface_energy_J_per_m2": 0.15, "cleavage_energy_meV_per_A2": 18.5, "ionisation_energy_eV": 7.37, "electron_affinity_eV": 2.65, "ionisation_energy_hse06_eV": 7.87, "electron_affinity_hse06_eV": 2.37, "gap_at_face_eV": 4.72, "tensile_surface_stress_averaged_over_directions_N_per_m": 0.2, "outer_atoms_move_out_from_slab_middle_A": {"Br": 0.02}}, "structure": {"origin_choice": 2, "cell": {"a": 3.743, "c": 8.298}, "sites": [["Lu", "2c", 0.25, 0.25, 0.1334], ["O", "2a", 0.75, 0.25, 0], ["Br", "2c", 0.25, 0.25, 0.67]], "relaxed_in": "r²SCAN+rVV10", "starting_structure": "a measured one from the Crystallography Open Database", "slab": {"atoms": 18, "thickness_A": 24.9, "surface_cell": {"a": 3.74, "b": 3.74, "gamma": 90.0}}}, "ground_state": {"method": "r²SCAN+rVV10", "program": "dft", "energy_above_hull_meV_per_atom": 13, "magnetic_order": "none"}, "notes_on_the_results": {"notes": ["The remaining notes are on the crystal's structure and ground state.", "The crystal lies 13 meV per atom above another structure of this formula, one from Alexandria in space group R-3m."]}, "run_times": {"this_property": ["The learned potential PET-OMat, first guess at the structure, which DFT may not use (6 atoms): 10 s on 4 vCPUs (AMD EPYC).", "The learned potential PET-OMat, screening and relaxations of candidate slabs (at most 128 atoms, 12 faces): 4.0 min on 16 vCPUs (AMD EPYC).", "r²SCAN+rVV10 relaxation in a fixed cell (12 atoms, 25 k-points, cell with vacuum, 4 steps): 10 s on 4 vCPUs (AMD EPYC).", "r²SCAN+rVV10 relaxation in a fixed cell (18 atoms, 25 k-points, cell with vacuum, 2 steps): 9 s on 16 vCPUs (AMD EPYC).", "r²SCAN+rVV10 single point, 4 runs: from 5 s (6 atoms, 108 k-points) to 12 s (18 atoms, 36 k-points, cell with vacuum) on 4 vCPUs (AMD EPYC), summing to 32 s.", "r²SCAN+rVV10 single point with band energies (18 atoms, 36 k-points, bands at 23 k-points, cell with vacuum): 11 s on 16 vCPUs (AMD EPYC).", "r²SCAN+rVV10 single point with band energies, 2 runs (6 atoms, bands at 1 k-point): 4 s (75 k-points) and 4 s (64 k-points) on 4 vCPUs (AMD EPYC).", "HSE06 single point with band energies (6 atoms, 75 k-points, bands at 1 k-point): 10 s on 16 vCPUs (AMD EPYC).", "HSE06 single point (12 atoms, 16 k-points, cell with vacuum): 16 s on 16 vCPUs (AMD EPYC).", "Together these used 80 vCPU-minutes."]}}